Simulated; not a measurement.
{"formula": "W3Mo", "space_group": "Immm", "property": "plasma frequency and Fermi velocity", "method": {"name": "r²SCAN", "program": "The DFT code and BoltzTraP2 26.3.1", "known_error": "In our tests on 28 metals, its plasma frequencies missed the measured ones by 13% in the median and were mostly too high, most of all in the magnets Fe and FeSn, at 1.7 and 2.6 times the measured."}, "notes": ["BoltzTraP2 interpolated the bands from 1455 irreducible k-points. The sums over the Fermi surface are at 300 K, without spin–orbit coupling. The plasma frequency is Drude's, unscreened. All electrons are taken to have one mean free path λ, which isn't calculated. Correlations that make electrons heavier are left out."], "structure": {"cell": {"a": 3.164, "b": 4.476, "c": 8.95}, "sites": [["W", "2a", 0, 0, 0], ["W", "4j", 0.5, 0, 0.2501], ["Mo", "2c", 0.5, 0.5, 0]], "relaxed_in": "r²SCAN", "starting_structure": "a calculated one from the Alexandria database"}, "values": {"plasma_frequency_eV": 7.34, "rms_fermi_velocity_1e5_m_per_s": 8.89, "resistivity_times_mean_free_path_1e-16_ohm_m2": 8.58, "lowest_plasma_frequency_eV": 7.27, "highest_plasma_frequency_eV": 7.37, "resistivity_times_mean_free_path_along_best_axis_1e-16_ohm_m2": 8.42, "resistivity_times_mean_free_path_along_worst_axis_1e-16_ohm_m2": 8.72}, "ground_state": {"method": "r²SCAN", "program": "dft", "energy_above_hull_meV_per_atom": 2, "magnetic_order": "none"}, "notes_on_the_results": {"notes": ["The plasma frequency is 7.37 eV along b, 7.36 along c and 7.27 along a, with a root mean square of 7.34.", "The resistivity times λ is 8.42 × 10⁻¹⁶ Ω m² along b, 8.61 along c and 8.72 along a, with a harmonic mean of 8.58."]}, "run_times": {"this_property": ["r²SCAN single point with band energies, 4 runs (4 atoms, 800 k-points): from 10 s (bands at 210 k-points) to 14 s (bands at 320 k-points) on 4 vCPUs, summing to 49 s.", "r²SCAN single point with band energies (4 atoms, 800 k-points, bands at 1,455 k-points): 8 s on 16 vCPUs (AMD EPYC).", "BoltzTraP2, band interpolation and Boltzmann transport, 3 runs (4 atoms, 6 bands): from 11 s (520 irreducible k-points) to 20 s (1,455 irreducible k-points) on 4 vCPUs (Intel Xeon), summing to 43 s.", "Together these used 8.3 vCPU-minutes."]}}